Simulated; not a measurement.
{"formula": "Sr2MnNi3Ge4", "space_group": "P-4m2", "property": "orbital make-up of the electronic states", "method": {"name": "r²SCAN, with Löwdin's projections of the states", "program": "our DFT code", "known_error": "In our tests on 61 crystals, our DFT code and VASP agreed within 0.05 eV on a centre and 1 point on a share nine times in ten, but another choice of orbitals often changes a share by 10 to 60% of itself, and typically moves a centre by 0.1 eV, or by 0.3 for an early metal's d and 0.7 for a metal's p."}, "notes": ["Our DFT code projects the states on free atoms' orbitals, made orthogonal by Löwdin's method, and our own script averages over energy, so counts and shares are approximate.", "A shell's centre is the mean energy of the middle 80% of its filled states, over all its element's atoms, and its marks are the means around their 10% and 90% points. Its count includes its share of the bonds, so a formally empty shell has one too.", "Energies are from the Fermi level, and states are counted down to −12 eV, or −17 for Ge 4s and Ge 4p. A shell may have gaps between its marks, so its centre is a mean and needn't be a level. Weight in a distant band can pull a mark far out, and the centre too.", "Densities of states are of both spins, and are converged to about 5%, except beside narrow peaks and in dips. Those at the Fermi level are averaged over about 0.1 eV, so beside a steep edge they take in its tail.", "The rest of the states lies in shells that aren't named, such as most elements' outer s, or in no orbital, as between the atoms. Most metals' empty p shells aren't projected on, so their neighbours' counts and shares take in part of that weight.", "The empty d shell of Sr is projected on for the shares, and not for the counts.", "The d shell of Sr is wide enough to take in part of the neighbours' states, so its weight at the Fermi level can be too high.", "The remaining notes are on the crystal's structure and ground state.", "r²SCAN can give a metal moments that are too large, or that the real one lacks, and can choose the wrong order."], "structure": {"cell": {"a": 4.207, "c": 10.112}, "sites": [["Sr", "2g", 0, 0.5, 0.2549], ["Mn", "1a", 0, 0, 0], ["Ni", "1b", 0.5, 0.5, 0], ["Ni", "2g", 0, 0.5, 0.617], ["Ge", "1c", 0.5, 0.5, 0.5], ["Ge", "1d", 0, 0, 0.5], ["Ge", "2g", 0, 0.5, 0.8671]], "relaxed_in": "r²SCAN", "starting_structure": "a calculated one from the Alexandria database"}, "values": {"filled_shells": {"Mn 3d": {"electrons_per_atom": 5.6, "centre_eV": -2.99, "lower_mark_eV": -4.1, "upper_mark_eV": -1.0}, "Ni 3d": {"electrons_per_atom": 8.9, "centre_eV": -1.83, "lower_mark_eV": -3.1, "upper_mark_eV": -0.8}, "Ge 4s": {"electrons_per_atom": 1.6, "centre_eV": -8.65, "lower_mark_eV": -10.4, "upper_mark_eV": -4.2}, "Ge 4p": {"electrons_per_atom": 3.3, "centre_eV": -2.83, "lower_mark_eV": -5.4, "upper_mark_eV": -0.6}}, "states_at_the_fermi_level_per_eV_per_atom": 0.5, "mean_states_per_eV_per_atom_in_ranges_from_the_fermi_level": {"−1.5 to 0 eV": 0.86, "−0.3 to 0 eV": 0.56, "0 to 0.3 eV": 0.5, "0 to 1.5 eV": 0.43}, "shares_at_the_fermi_level_percent": {"Ni 3d": 35, "Ge 4p": 32, "Sr 4d": 14, "Mn 3d": 10, "Ge 4s": 3, "the rest": 7}, "states_at_the_fermi_level_per_eV_per_atom_of_its_element": {"Sr 4d": 0.34, "Mn 3d": 0.49, "Ni 3d": 0.58, "Ge 4s": 0.032, "Ge 4p": 0.4}}, "ground_state": {"method": "r²SCAN", "program": "our DFT code", "energy_above_hull_meV_per_atom": 59, "magnetic_order": "ferromagnetic"}, "notes_on_the_results": {"notes": ["Within 1.5 eV of the Fermi level the density of states, per eV and atom and averaged over about 0.1 eV, is highest (1.68) at the lower end of that range. Within 1.5 eV of the Fermi level it is lowest (0.30) at +0.80 eV."]}, "run_times": {"this_property": ["Our DFT code, r²SCAN single point with density of states, 2 runs (10 atoms, 324 k-points, 1,792-point k-mesh for the density of states, spin-polarised): 67 to 75 s each on 16 vCPUs (AMD EPYC).", "Of these, the runs added for the analysis of the shells (methods run: r²SCAN) used 18 vCPU-minutes.", "Of these, the runs added for the analysis of the Fermi level (methods run: r²SCAN) used 20 vCPU-minutes.", "A calculation may also rest on runs that weren't added for it."]}}